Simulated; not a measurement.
{"formula": "La2FeRu3", "space_group": "R-3m", "property": "Bader charges", "method": {"name": "r²SCAN, with Bader's analysis of the density", "program": "our DFT code", "known_error": "In our tests on over 100 crystals, our DFT code's and VASP's mean charges of an element differed by 0.01 e in the median, and by about 0.3 e at most, in perchlorates, where our DFT code's match a calculation with all the electrons."}, "notes": ["A Bader charge is not an oxidation state: in a salt it's usually smaller, and in an alloy it also counts how the atoms share the space.", "Our own script averages the atoms' charges, and gives any maximum of the density on a bond between two like atoms of a non-metal or metalloid to those atoms.", "Electrons between the atoms, as in an electride, count as an atom's unless the density has a maximum there.", "The remaining notes are on the crystal's structure and ground state.", "r²SCAN puts the magnetic metals Cr, Fe and Co too low in energy beside many of their compounds, so one that has been made can seem unstable, most of all where that element is among its competing phases.", "r²SCAN can give a metal moments that are too large, or that the real one lacks, and can choose the wrong order."], "values": {"mean_charges_e": {"La": 1.22, "Fe": 0.06, "Ru": -0.83}, "mean_basin_volumes_Å3": {"La": 19.6, "Fe": 13.8, "Ru": 19.6}}, "structure": {"cell": {"a": 5.58, "c": 12.442}, "sites": [["La", "6c", 0, 0, 0.3727], ["Fe", "3a", 0, 0, 0], ["Ru", "9d", 0.5, 0, 0.5]], "relaxed_in": "r²SCAN", "starting_structure": "a guess, made by putting other elements into another crystal's structure, and relaxing or resizing it with learned potentials"}, "ground_state": {"method": "r²SCAN", "program": "our DFT code", "energy_above_hull_meV_per_atom": 63, "magnetic_order": "ferromagnetic"}, "run_times": {"this_property": ["Our DFT code, r²SCAN single point with Bader charges (6 atoms, 784 k-points, spin-polarised): 78 s on 4 vCPUs (AMD EPYC)."]}}